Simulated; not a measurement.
{"formula": "Ca2Mg(PO4)2·2H2O", "space_group": "P-1", "property": "point defect", "of": {"defect": "Mg on Ca's site"}, "method": {"name": "r²SCAN supercell at one k-point, searched from several starting structures in PBEsol, relaxed in VASP, given its energies by single points in our DFT code, corrected for its size, and set against HSE06's band edges", "program": "VASP 6.6.1 for the supercells' structures, with our DFT code for their energies, our DFT code for the band edges and the permittivity, and pydefect 0.10.1 for the correction", "known_error": "This sort of defect wasn't checked systematically, but donors' levels deeper than 0.1 eV were 0.4 eV from measured ones on average, and anion vacancies' 0.6 eV, and localised holes were up to 0.8 eV too deep; formation energies were 0.5 eV off for Schottky and Frenkel pairs, nearly all in halides, and a like calculation of neutral oxygen vacancies was 0.8 eV off. All those tests but the oxygen vacancies' had VASP's energies for the supercells, and not our DFT code's. The cells weren't relaxed again in our DFT code, which would usually change the energies only slightly. A capture's relaxation and emission peak are more sensitive to that."}, "notes": ["Charges from +4 to −2 were calculated, in a supercell of 95 atoms whose images lie 10.1 Å apart. There, at one mean-value k-point, away from Γ, VASP relaxed 30 defect structures with PBEsol, and then, with r²SCAN, the best at each charge that the defect held. A relaxation stops, often at its first step in the second functional, once it is predicted to gain under 4 meV more in the first or 8 meV in the second, and that gain is counted. One that runs out of steps may have up to 50 meV left. The size correction (after Kumagai and Oba) uses a static permittivity of 7.0 to 9.0 by axis.", "The remaining notes are on the crystal's structure and ground state.", "The gap in r²SCAN is typically 20 to 30% too narrow, by our tests."], "caution": "Some of these results are doubtful; see the notes after them.", "structure": {"cell": {"a": 5.438, "b": 5.718, "c": 6.779, "alpha": 107.44, "beta": 97.22, "gamma": 108.65}, "sites": [["Ca", "2i", 0.3479, 0.6987, 0.2391], ["Mg", "1a", 0, 0, 0], ["H", "2i", 0.0803, 0.1698, 0.6831], ["H", "2i", 0.1457, 0.1231, 0.3974], ["P", "2i", 0.3359, 0.6658, 0.7559], ["O", "2i", 0.0686, 0.9497, 0.2779], ["O", "2i", 0.1063, 0.666, 0.8719], ["O", "2i", 0.2799, 0.3769, 0.6144], ["O", "2i", 0.3655, 0.8425, 0.6244], ["O", "2i", 0.4038, 0.2543, 0.0713]], "relaxed_in": "r²SCAN", "starting_structure": "a measured one from the Crystallography Open Database"}, "values": {"host_band_gap_eV": 7.47, "stable_charges": [1, 0, -2], "further_charges_may_be_stable": true, "transition_levels": [{"charges": "+1/0", "above_valence_band_eV": 1.31, "below_conduction_band_eV": 6.16, "kind": "hole localised at the defect"}, {"charges": "0/-2", "above_valence_band_eV": 7.29, "below_conduction_band_eV": 0.18}], "formation_energy_with_fermi_level_at_valence_band_top_eV": {"+3": null, "+1": -0.73, "0": 0.59, "-1": 7.91, "-2": 15.17}, "formation_energy_with_fermi_level_in_mid_gap_eV": 0.59, "growth_for_these_energies": {"favours_the_defect": "most", "chemical_potentials_from_elements_at_0_K_eV": {"Mg": -5.37, "Ca": -6.75}, "in_equilibrium_with": ["solid Mg₃(PO₄)₂ from the Materials Project", "solid Mg₃(PO₄)₂·4H₂O (structure by analogy)"]}, "opposite_growth": {"chemical_potentials_from_elements_at_0_K_eV": {"Mg": -5.8, "Ca": -6.82}, "in_equilibrium_with": ["solid Ca₅(PO₄)₃(OH) from the Materials Project", "solid H₂O from the Materials Project", "solid CaHPO₄ from the Materials Project"], "adds_to_formation_energy_eV": 0.36}, "unpaired_electrons": {"+1": 1, "0": 0, "-2": 0}, "capture_of_a_carrier": {"charge_before": 1, "captures": "electron", "zero_phonon_line_eV": 6.16, "relaxation_energy_eV": 1.41, "mean_phonon_energy_meV": 95, "huang_rhys_factor": 14.8, "classical_barrier_to_nonradiative_capture_eV": 4.02, "emission_peak_if_radiative_eV": 4.75, "emission_width_at_300_K_eV": 0.88}}, "ground_state": {"method": "r²SCAN", "program": "our DFT code", "energy_above_hull_meV_per_atom": 0, "magnetic_order": "none"}, "notes_on_the_results": {"notes": ["Aligned by the mean electrostatic potential, HSE06's valence-band top lies 0.83 eV below r²SCAN's, and its conduction-band bottom 0.30 eV above r²SCAN's, whose gap is 6.35 eV with the supercell's settings. Unless it is said below, a deep level stays put while those edges move, so its depth changes by that edge's shift.", "The formation energies and levels are from single points in our DFT code with r²SCAN, at the same k-point, on the structures that VASP relaxed: the perfect cell's and the defect's at charges of +4, +3, +2, +1, 0, −1 and −2, and also as the trapped hole distorts it. The elements' energies are our DFT code's too, as the chemical potentials are. The structures, the spins, the orbitals that decide which states count and the relaxation that follows a capture are VASP's. So are r²SCAN's own gap and band edges above, and the energy by which the perfect crystal traps a carrier, which therefore compares only roughly with the energies here.", "At the level (+1/0) the hole is localised on a single O (one with 2 Ca and 1 P neighbours). Its energy is taken from the orbital that it empties, in the distorted cell with that orbital filled, since r²SCAN would spread it out, and moves with the valence-band top from r²SCAN to HSE06. The level (0/−2) takes more than one electron at once, but there the charge −1 lies 0.03 eV higher, so near that a negative U isn't shown.", "At a charge of 0, it has 5 O at 2.05 to 2.62 Å and 1 H at 2.52 Å, where Ca had 8 O at 2.36 to 2.67 Å and 1 H at 2.73 Å (of which 3 O are now 2.88 to 3.13 Å away), and lies 0.5 Å off the site. At a charge of −2, it has 4 O at 2.09 to 2.53 Å and 1 H at 2.52 Å, where Ca had 8 O at 2.36 to 2.67 Å and 1 H at 2.73 Å (of which 4 O are now 3.21 to 3.44 Å away), and lies 0.6 Å off the site, and one Mg atom has moved 1.2 Å towards the defect's site. At a charge of +1 the defect has the localised hole. 70% of its orbital is on one O, with 24% in all on two more O nearby. The first O's bond to P, of 1.53 Å, lengthens by 0.06 Å, and its 2 bonds to Ca, of 2.39 to 2.44 Å, lengthen by between 0.17 and 0.23 Å.", "At a charge of +1 the defect can capture an electron from the conduction-band bottom, which frees 6.16 eV. The atoms then move, by 2.4 amu^½ Å in mass-weighted distance, and give 1.41 eV to phonons, so the emission peaks at 4.75 eV. Of that relaxation, 0.46 eV is the correction for the cell's size, mostly for the ions' polarisation beyond it. The motion and its forces are only those within the cell. By the forces that set off that motion, the phonons' mean energy is 95 meV, and so the Huang–Rhys factor is 15. That makes the band 0.86 eV wide at half its height in the cold, and 0.88 eV at 300 K. The two states' parabolas cross 4.0 eV up, which is the classical barrier to capture without light. Any error in HSE06's gap passes into these energies. Stiff modes rule the phonons' mean energy, so the Huang–Rhys factor is a lower bound. In our tests in GaN, this method's emission peaks were 0.15 to 0.9 eV too low.", "That near the conduction-band bottom, and at so high a charge, (0/−2) may not lie in the gap at all, given the error of the correction for the cell's size.", "By this method a hole also traps itself in the perfect crystal, by 1.02 eV, so no more than the rest of its depth binds it to the defect.", "H₂ and O₂ are taken as no richer than at 1000 K and 1 bar, and all else is at 0 K. With the Fermi level near enough to the valence-band top its energy may be below zero, and if so it would form until it had pushed the Fermi level back.", "The size correction reaches 1.6 eV, so the energy at a charge of +3 is less sure. The level (0/−2) lies inside r²SCAN's own conduction band, and would leave the gap if it moved with that edge to HSE06's. An electron that might trap itself beside it wasn't sought. This Mg has its usual valence at a charge of 0, so at −2 the last electrons may be trapped on the host's atoms beside it. Only the nearest neighbours are listed, so longer bonds may be left out. HSE06 often makes so wide a gap too narrow, by a few tenths of an eV or, in the widest, by over 2 eV, so levels may lie further from one edge or both than is given, and one just inside the true gap may be missed. The edges' error also passes into the formation energies of charged states, and of those with a shallow or localised carrier.", "At one or more charges, the potentials at the distant atoms, on which the correction for the supercell's size is aligned, disagree among themselves. So that correction is unusually uncertain there, and the values that it's likeliest to spoil aren't given.", "With two or more holes, this defect may have a lower structure than the search found, since the atoms around it can then bond or move in more ways than were tried. So the values that this is likeliest to change aren't given, and the others are for the structures that were found."]}, "run_times": {"this_property": ["Our DFT code, r²SCAN single point (19 atoms, 60 k-points): 15 s on 4 vCPUs (Intel Xeon).", "Our DFT code, HSE06 single point with band energies (19 atoms, 36 k-points, bands at 1 k-point): 45 s on 16 vCPUs (Intel Xeon).", "Our DFT code, r²SCAN single point with band energies (19 atoms, 120 k-points, bands at 4 k-points): 6 s on 16 vCPUs (Intel Xeon).", "Our DFT code, r²SCAN DFPT Γ-point phonons, permittivity and Born charges with their ground state (19 atoms, 60 k-points, further k-points of its own for the field's response): 32 s on 16 vCPUs (AMD EPYC).", "pydefect, finite-size charge corrections, 41 runs: 2 to 5 s each on 4 vCPUs, summing to 1.9 min.", "Our DFT code, r²SCAN single point, 9 runs (95 atoms, 1 k-point): from 17 s to 79 s (spin-polarised, charged cell) on 4 vCPUs (Intel Xeon), summing to 6.9 min.", "Our DFT code, r²SCAN single point with band energies (19 atoms, 120 k-points, bands at 15 k-points): 31 s on 4 vCPUs (Intel Xeon).", "Its runs, timed or not, include those on the perfect crystal, and any on an element, but not those behind its hull of competing phases."]}}